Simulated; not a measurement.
{"material": "amorphous Zn₇₈Ga₁₂W₁₀ oxide", "nominal_atomic_percent": {"Ga": 5.31, "O": 55.75, "W": 4.42, "Zn": 34.51}, "how_its_cells_were_made": "The learned potential PET-MAD-S 1.6 cooled 6 melts of about 99 atoms (starting temperature 2400 to 2600 K) at 53 to 56 K/ps, with its pressure corrected to DFT's, to 45% of their starting temperature, and then to 300 K in a few ps. VASP, in r²SCAN+rVV10 without spin, then relaxed each glass's atoms and volume at 0 K. Springs kept the hot anions from pairing. So fast a quench leaves more disorder than a real glass has, and the composition may really crystallise or unmix.", "cell": "Number 3 of 6. One cell's values scatter about the glass's.", "atoms_in_the_cell": {"Ga": 6, "O": 55, "W": 4, "Zn": 34}, "structure": {"method": "A learned potential's quench, last relaxed in r²SCAN+rVV10 by our DFT code.", "cubic_cell_side_angstrom": 10.677, "positions_angstrom": {"Ga": [[8.95, 1.86, 2.9], [6.46, 8.24, 4.84], [1.27, 6.09, 2.45], [5.96, 0.8, 3.8], [2.89, 5.17, 5.27], [4.81, 3.27, 9.42]], "O": [[10.24, 6.44, 1.95], [5.48, 0.86, 9.4], [9.2, 1.1, 9.3], [1.74, 4.11, 9.07], [3.5, 8.15, 4.89], [4.14, 10.2, 7.5], [9.56, 0.42, 6.37], [3.66, 2.52, 0.1], [9.17, 7.95, 7.42], [1.68, 4.64, 1.34], [4.36, 5.48, 4.09], [7.64, 1.39, 4.12], [8.29, 8.73, 1.69], [2.0, 0.14, 5.43], [9.38, 3.18, 6.81], [6.75, 6.73, 3.81], [10.65, 8.66, 4.3], [6.94, 1.17, 7.06], [2.48, 7.28, 1.85], [4.28, 2.86, 7.75], [7.32, 5.19, 1.89], [10.09, 0.44, 3.25], [1.25, 6.92, 9.53], [5.2, 7.27, 1.69], [2.3, 3.49, 5.56], [10.32, 5.68, 8.02], [7.55, 5.26, 7.8], [5.71, 9.58, 3.79], [0.64, 9.61, 0.97], [8.08, 9.1, 5.07], [9.14, 5.8, 5.4], [1.58, 5.99, 4.26], [4.55, 1.13, 4.93], [1.1, 7.8, 6.86], [0.56, 1.73, 0.52], [9.41, 4.43, 10.59], [6.6, 3.24, 9.94], [5.12, 3.92, 2.1], [6.03, 7.58, 6.44], [4.3, 5.09, 9.97], [9.93, 3.4, 3.02], [3.33, 10.03, 2.34], [1.51, 1.57, 8.13], [2.22, 1.81, 2.8], [5.55, 1.02, 2.03], [9.64, 8.42, 9.88], [7.09, 6.82, 10.03], [4.52, 7.92, 8.85], [8.17, 1.94, 1.28], [3.23, 5.95, 6.89], [0.8, 9.67, 8.55], [6.74, 3.93, 4.46], [6.93, 9.39, 8.49], [5.89, 9.31, 0.11], [3.33, 10.02, 10.22]], "W": [[9.1, 4.97, 6.97], [6.03, 5.01, 3.34], [4.85, 9.82, 9.27], [0.15, 7.94, 8.38]], "Zn": [[10.56, 10.57, 10.13], [0.93, 3.05, 2.15], [2.45, 8.9, 0.9], [4.17, 7.64, 6.81], [2.7, 1.88, 4.67], [7.29, 1.42, 8.97], [8.97, 9.48, 3.32], [10.34, 1.49, 7.74], [5.23, 9.45, 1.87], [2.37, 3.22, 7.43], [1.58, 7.84, 4.95], [2.21, 10.57, 7.39], [3.55, 4.36, 0.99], [6.37, 2.54, 1.14], [1.05, 0.37, 2.16], [5.02, 1.32, 6.86], [3.54, 10.02, 4.37], [2.85, 5.74, 8.75], [3.9, 7.29, 3.16], [9.48, 2.5, 10.66], [3.68, 1.21, 1.58], [7.75, 8.82, 10.26], [7.98, 9.99, 6.96], [0.48, 5.12, 10.13], [7.04, 7.39, 8.06], [0.14, 10.51, 5.06], [8.22, 1.87, 5.85], [9.21, 4.82, 1.94], [7.17, 7.19, 1.79], [10.12, 8.11, 1.11], [1.9, 2.31, 9.93], [9.44, 7.72, 5.46], [7.59, 4.96, 10.03], [5.13, 6.84, 10.44]]}}, "density": {"method": "The volume that VASP's r²SCAN+rVV10 gave after the learned potential's quench.", "known_error": "It was 4% from the measured density (root mean square) in 45 oxide glasses and dense films.", "g_per_cm3": 5.81}, "thermal_conductivity": {"method": "Calculated by the harmonic theory of Allen and Feldman, in r²SCAN+rVV10 without spin, by our plane-wave PAW DFT code. That relaxed the cell's atoms again at its volume, to 0.003 eV/Å, and found its force constants by perturbation theory, at 500 eV and Γ. They were interpolated to 4×4×4 wavevectors, with the long-ranged forces of the Born charges. A mode's diffusivity sums its couplings to the others by the heat flux, and we gave that sum's delta function a Gaussian's standard deviation of 0.96 meV, which is four spacings of the lower half of the modes. The modes have Bose–Einstein statistics, and the structure is frozen at every temperature. Anharmonicity, the long free paths of sound waves, any electrons' heat and a film's interfaces are left out.", "known_error": "It usually reads low, and it failed its check on films. For about 55 bulk oxide glasses at room temperature, it gave a median 0.8 of the measured value, and 0.65 to 1.1 for eight in ten. About a quarter of those were measured as diffusivities, which we multiplied by our own heat capacities. For 19 oxide and nitride films the median was 0.8 too, but that range was 0.5 to 1.6, and it predicted the changes between one laboratory's films no better than assuming none. In–Zn and In–Ga–Zn oxides read 0.45 to 0.75, and no oxide of Hf or Zr could be checked. Other temperatures are nearly unchecked, and the cold values can be much lower still, as Si₃N₄'s was at 100 K.", "at_300_k_w_per_m_k": 0.721, "along_x_y_and_z_at_300_k_w_per_m_k": [0.729, 0.741, 0.692], "by_temperature_w_per_m_k": {"100 K": 0.434, "150 K": 0.553, "200 K": 0.631, "250 K": 0.684, "300 K": 0.721, "400 K": 0.765, "500 K": 0.79, "600 K": 0.804}}, "dielectric_response": {"method": "Perturbation theory in r²SCAN+rVV10 by our DFT code, on a shifted 2×2×2 mesh, with the ions' part from the harmonic modes at Γ. One soft mode can dominate that part in a cell.", "known_error": "These weren't themselves checked against measurements. In 356 oxide cells both constants were a median 2% above those of a method in VASP, whose static constant erred by about 25% against measured oxides. That one was 1.6 to 1.8 times too high for five of nine films with much La or Zr, and only 0.4 to 0.6 of the four highest measured constants, those of Nb₂O₅, SrTa₂O₆, LaLuO₃ and a bismuth borate.", "electronic_dielectric_constant": 4.04, "static_dielectric_constant": 16.5, "mean_born_charges_e": {"Ga": 2.91, "O": -2.05, "W": 5.56, "Zn": 2.15}}, "run_times": ["r²SCAN+rVV10 relaxation, perturbation theory with a field and Allen–Feldman sums in our DFT code (99 atoms): 530 s on 16 vCPUs (AMD EPYC)."]}